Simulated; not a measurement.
{"formula": "Mg2Ti3O8", "space_group": "C2/m", "property": "surface energy and band edges", "of": {"face": "(3 1 -1)", "termination": "O, with O at 0.18 Å and TiO at 0.49 Å beneath it as cut"}, "method": {"name": "r²SCAN on a slab, with HSE06 for the band edges that are marked so", "program": "dft", "known_error": "In our tests on ten faces, ionisation energies were on average 0.4 eV off in HSE06 and 0.8 in r²SCAN, and up to 1.1 and 1.7 too low (MgO), and seven faces' affinities 0.3 and 0.4 eV off on average, and up to 0.9 and 1.2; the surface energy is untested."}, "notes": ["The cut breaks 8.1 Mg–O (2.10 to 2.23 Å) and 8.1 Ti–O (1.96 to 2.06 Å) bonds per nm², for the two new faces together.", "The slab is bare and stoichiometric. A learned potential (PET-OMat) chose its cut and starting positions, from which r²SCAN relaxed it, with its middle held. A reconstruction may have been missed.", "The remaining notes are on the crystal's structure and ground state.", "The gap in r²SCAN is typically 20 to 30% too narrow, by our tests."], "values": {"surface_energy_J_per_m2": 0.82, "ionisation_energy_eV": 7.27, "electron_affinity_eV": 4.33, "ionisation_energy_hse06_eV": 8.0, "electron_affinity_hse06_eV": 3.9, "gap_at_face_eV": 2.94, "tensile_surface_stress_averaged_over_directions_N_per_m": 1.6, "outer_atoms_move_out_from_slab_middle_A": {"O": 0.03}}, "structure": {"cell": {"a": 10.329, "b": 5.924, "c": 4.931, "beta": 110.89}, "sites": [["Mg", "4i", 0.2763, 0, 0.8487], ["Ti", "2a", 0, 0, 0], ["Ti", "4h", 0, 0.267, 0.5], ["O", "4i", 0.1077, 0, 0.4168], ["O", "4i", 0.3946, 0, 0.5806], ["O", "8j", 0.1152, 0.2255, 0.9042]], "relaxed_in": "r²SCAN", "starting_structure": "a calculated one from the Alexandria database", "slab": {"atoms": 78, "thickness_A": 17.0, "surface_cell": {"a": 6.45, "b": 7.71, "gamma": 87.3}}}, "ground_state": {"method": "r²SCAN", "program": "dft", "energy_above_hull_meV_per_atom": 62, "magnetic_order": "none"}, "notes_on_the_results": {"notes": ["The remaining notes are on the crystal's structure and ground state.", "Another structure of this formula, one from the Materials Project in space group P6_3mc, lies 14 meV per atom below the crystal."]}, "run_times": {"this_property": ["The learned potential PET-OMat, first guess at the structure, which DFT may not use (13 atoms): 12 s on 4 vCPUs (Intel Xeon).", "The learned potential PET-OMat, screening and relaxations of candidate slabs, 3 runs (at most 128 atoms): from 87 s (1 face) to 7.7 min (15 faces) on 16 vCPUs (AMD EPYC), summing to 11 min.", "r²SCAN relaxation in a fixed cell, 6 runs (cell with vacuum): from 17 s (39 atoms, 12 k-points, 5 steps) to 28 s (52 atoms, 12 k-points, 6 steps) on 16 vCPUs, summing to 2.2 min.", "r²SCAN single point, 8 runs (cell with vacuum): from 12 s (52 atoms, 4 k-points) to 27 s (65 atoms, 20 k-points) on 16 vCPUs, summing to 2.5 min.", "r²SCAN single point, 4 runs: from 7 s (13 atoms, 100 k-points) to 23 s (39 atoms, 9 k-points, cell with vacuum) on 4 vCPUs (Intel Xeon), summing to 55 s.", "r²SCAN single point with band energies, 3 runs (cell with vacuum): from 50 s (65 atoms, 20 k-points, bands at 28 k-points) to 73 s (78 atoms, 12 k-points, bands at 20 k-points) on 16 vCPUs (Intel Xeon), summing to 3.0 min.", "r²SCAN single point with band energies, 2 runs (13 atoms, bands at 1 k-point): 7 s (64 k-points) and 8 s (60 k-points) on 4 vCPUs (Intel Xeon).", "HSE06 single point with band energies (13 atoms, 64 k-points, bands at 3 k-points): 17 s on 16 vCPUs (AMD EPYC).", "HSE06 single point, 3 runs (cell with vacuum): from 35 s (39 atoms, 9 k-points) to 83 s (52 atoms, 4 k-points) on 16 vCPUs, summing to 2.7 min.", "Together these used 5.9 vCPU-hours.", "These runs were for 3 cuts of its faces together."]}}